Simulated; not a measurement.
{"formula": "LaBiSb", "space_group": "Cmce", "property": "optical response and colour of a metal", "method": {"name": "r²SCAN+rVV10", "program": "dft", "known_error": "In our tests on 21 metals, its reflectance near 633 nm missed the measured one by 4 percentage points in the median, but by 19 to 28 in copper, TiN and AuAl₂, and in an earlier test by 38 in VN."}, "notes": ["The spectrum is that of independent particles, without local fields or spin–orbit coupling. The free electrons' damping isn't calculated, but taken as 0.1 eV. The transitions between bands are smeared by 0.1 eV, and their lifetimes, which would smooth peaks and dips, are left out.", "A reflectance is a flat surface's at normal incidence, and the colour is that of its mirror reflection in daylight. They and ε are means over polarisations. The film is free-standing and has that mean ε, and the sunlight is AM1.5G. The sphere is far smaller than the wavelength, and a value for a range is a mean over photon energy. The dip is the lowest clear local minimum from 390 to 750 nm, and its place is only rough.", "r²SCAN+rVV10 misplaces the f levels of La, so the transitions from or to them are unreliable.", "The lowest plasmon is taken as the first energy at which ε₁ rises through zero with an ε₂ under 2, or under 5 if that zero is sharp. The strongest peak of energy loss can lie far higher. Over 8 eV ε₁ often grazes zero, so the plasmon can be many eV wide, and another zero could have counted. Its energy hasn't been tested against measurement."], "values": {"unscreened_plasma_energy_of_free_electrons_eV": 3.85, "least_unscreened_plasma_energy_over_polarisations_eV": 0.98, "polarisation_of_plasmon_and_onset": "along a", "lowest_plasmon_eV": 13.93, "interband_onset_eV": null, "reflectance_percent": {"450 nm": 44, "550 nm": 42, "633 nm": 46, "650 nm": 48}, "permittivity_at_633_nm": {"ε1": 2.0, "ε2": 12}, "dip_in_reflectance": {"wavelength_nm": 520, "reflectance_percent": 41}, "interband_ε2": {"0.5 eV": 47, "0.75 eV": 19, "1 eV": 13, "1.25 eV": 15, "1.5 eV": 13, "2 eV": 11, "3 eV": 15, "5 eV": 8.9}, "colour_CIELAB": {"L*": 71, "a*": 3, "b*": -2, "C*": 3}, "sunlight_absorbed_by_an_opaque_piece_percent": 45, "daylight_through_a_10_nm_film_percent": 35, "width_of_hyperbolic_range_eV": 1.09, "absorption_of_a_small_sphere_in_water_um2_per_um3": {"400 to 700 nm": 17, "700 to 1350 nm": 6.8}, "mean_interband_ε2_from_800_to_2500_nm": 18}, "structure": {"cell": {"a": 6.438, "b": 6.342, "c": 18.781}, "sites": [["La", "8f", 0, 0.135, 0.1054], ["Bi", "8e", 0.25, 0.3655, 0.25], ["Sb", "8f", 0, 0.1273, 0.4373]], "relaxed_in": "r²SCAN+rVV10", "starting_structure": "a calculated one, made by putting other elements into a structure from the Materials Project or the Crystallography Open Database and relaxing it with the learned potential PET-OMat"}, "ground_state": {"method": "r²SCAN+rVV10", "program": "dft", "energy_above_hull_meV_per_atom": 27, "magnetic_order": "none"}, "notes_on_the_results": {"notes": ["The free electrons' plasma energy is 3.85 eV (5.0 along a, 4.3 along b and 1.0 along c). The plasmon is given for light polarised along a, where the crystal conducts best. That polarisation's ε₁ first rises through zero at 1.98 eV, but with an ε₂ of 7.4 that is too damped to count as a plasmon. The lowest zero that is sharp, or has little loss, is the plasmon at 13.93 eV.", "Up to 8 eV, the mean ε₂ of the transitions between bands has a local peak of 15 at 2.9 eV. For light polarised along a, the ε₂ of the transitions between bands is already over 1 at 0.3 eV, the lowest energy that is looked at, so no onset is given. A clear window, in which it stays under 1 just above the plasmon, is looked for only where the plasmon lies under 5 eV.", "At 633 nm, by axis, ε is −0.37 + 7.5i along a, −3.6 + 11i along b and 10 + 18i along c. Depending on the polarisation, it reflects 38% along a, 52% along b and 46% along c, a contrast of 13 points by the unrounded values.", "The absorption of a small sphere of it in water has no strong, clear peak between 0.5 and 5 eV, but rises to 61 μm² per μm³ by 5 eV. The sphere's plasmon needs ε₁ near −3.5 and a small ε₂.", "From 0.36 eV to 1.45 eV the crystal is hyperbolic: ε₁ is negative for one polarisation and positive for another, and in both larger in size than ε₂. The loss matters least at 1.00 eV, where ε is −32 + 15i along a, −26 + 18i along b and 26 + 10i along c. Its lower end is set by the positive ε₁, and just beyond it ε is 16 + 16i along c. Its upper end is set by the negative ε₁, and just beyond it ε is −9.0 + 9.1i along a."]}, "run_times": {"this_property": ["r²SCAN+rVV10 single point with independent-particle optics (12 atoms, 196 k-points, 98-point k-mesh for the optics, 235 bands, k·p interpolation between the k-points): 2.0 min on 16 vCPUs (AMD EPYC)."]}}